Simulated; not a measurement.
{"formula": "LaP2", "space_group": "Cc", "property": "piezoelectric response", "method": {"name": "r²SCAN, from the Berry phases and stresses of strained cells, the Born charges and the vibrations at Γ, at 0 K", "program": "dft", "known_error": "In our tests of r²SCAN on three crystals like wurtzite, d₃₃ was 2 to 20% from the measured one, and a soft crystal's coefficients, or those whose electrons' and atoms' parts largely cancel, can be much further off."}, "notes": ["The coefficients are the independent ones of one domain, in Voigt's notation, with x along a and y in the plane of a and b. e is for a held strain, and d for a free crystal. Both change sign in the inverted crystal."], "structure": {"cell": {"a": 12.598, "b": 14.034, "c": 8.881, "beta": 134.65}, "sites": [["La", "4a", 0, 0.0376, 0], ["La", "4a", 0.1036, 0.4572, 0.9107], ["La", "4a", 0.1766, 0.2279, 0.7529], ["La", "4a", 0.3802, 0.1919, 0.5569], ["P", "4a", 0.0639, 0.1332, 0.3556], ["P", "4a", 0.2046, 0.3794, 0.3185], ["P", "4a", 0.294, 0.1289, 0.1459], ["P", "4a", 0.3135, 0.0346, 0.9538], ["P", "4a", 0.3213, 0.3722, 0.6552], ["P", "4a", 0.3954, 0.3691, 0.105], ["P", "4a", 0.4619, 0.2443, 0.3068], ["P", "4a", 0.4652, 0.1152, 0.9607]], "relaxed_in": "r²SCAN", "starting_structure": "a measured one from the Crystallography Open Database"}, "values": {"largest_longitudinal_e_C_per_m2": 0.2, "largest_longitudinal_d_pC_per_N": 2.4, "largest_shear_d_pC_per_N": 4.9, "size_of_hydrostatic_d_pC_per_N": 0.5, "largest_longitudinal_g_mV_m_per_N": 11.8, "largest_thickness_coupling_k2_percent": 0.2, "largest_shear_thickness_coupling_k2_percent": 0.3, "largest_clamped_film_e31f_C_per_m2": 0.26, "largest_harvesting_figure_GPa": 0.33, "e_C_per_m2": {"e11": 0.08, "e12": -0.11, "e13": -0.07, "e15": -0.07, "e24": 0.21, "e26": 0.02, "e31": -0.08, "e32": 0.11, "e33": -0.08, "e35": -0.09}, "d_pC_per_N": {"d11": 1.4, "d12": -1.2, "d13": -0.7, "d15": -1.7, "d24": 4.9, "d26": 0.1, "d31": -0.9, "d32": 1.6, "d33": -0.9, "d35": -2.2}, "elastic_constants_GPa": {"C11": 121, "C12": 46.9, "C13": 43.9, "C22": 122, "C23": 41.3, "C33": 130, "C44": 43.8, "C55": 44.8, "C66": 45.1, "C15": 1.9, "C25": 1.7, "C35": -3.0, "C46": 2.6}}, "ground_state": {"method": "r²SCAN", "program": "dft", "energy_above_hull_meV_per_atom": 0, "magnetic_order": "none"}, "notes_on_the_results": {"notes": ["The longitudinal e is largest in size along (x, y, z) = (−0.15, 0.83, 0.54), at +0.20 C/m². Of that, +0.22 comes from the electrons with the atoms held, and −0.02 from the atoms' shifts.", "A plate's most nearly longitudinal thickness vibration has a coupling k² of up to 0.2%, with the plate's normal along (x, y, z) = (−0.15, 0.83, 0.54). Along it, the static permittivity with the cell held is 23.2, and the stiffness against stretching is 125 GPa. A shear thickness vibration's k² is up to 0.3%, with the normal along (x, y, z) = (−0.35, 0.93, 0.09). Its motion is along (x, y, z) = (0.45, 0.12, 0.89), with an e of 0.18 C/m² in size and a stiffness at zero field of 45.4 GPa. The static permittivity along that normal is 23.5.", "In a film that its substrate holds in the plane, the transverse coefficient e₃₁,f, which is the charge on its faces for a stretch in the plane, is up to 0.26 C/m² in size, with the film's normal along (x, y, z) = (0.16, 0.84, 0.51). With that normal, e₃₁,f is −0.26 C/m² for a stretch along (x, y, z) = (0.30, −0.54, 0.79), against −0.05 for one across that. Of the −0.26, −0.24 comes from the electrons with the atoms held, and −0.02 from the atoms' shifts. The harvesting figure e₃₁,f²/ε is up to 0.33 GPa, with the normal along (x, y, z) = (0.17, 0.84, 0.52), where the film's relative permittivity is 23.3.", "In size, the largest longitudinal d is 2.4 pC/N, along (x, y, z) = (−0.15, 0.82, 0.55). The largest voltage coefficient g of a plate with electrodes on its faces, which is d over the free crystal's permittivity, both along its normal, is 11.8 mV m/N, along (x, y, z) = (−0.15, 0.82, 0.55). The largest shear coefficient of any cut is 4.9 pC/N in size, with the field along b, and the shear in a plane that contains the field. The hydrostatic coefficient, which is the polarisation that an equal pressure on all sides gives, is 0.5 pC/N in size.", "The remaining notes are on the crystal's structure and ground state.", "At its size, the gap in r²SCAN is typically 20 to 40% too narrow, by our tests, and can be under half the real one."]}, "run_times": {"this_property": ["r²SCAN DFPT Γ-point phonons, permittivity and Born charges with their ground state (24 atoms, 48 k-points, further k-points of its own for the field's response): 2.6 min on 16 vCPUs (AMD EPYC).", "r²SCAN single point with Berry-phase polarisation, 9 runs (24 atoms, 4×4×4 k-mesh): 16 to 38 s each on 16 vCPUs, summing to 3.3 min.", "Together these used 95 vCPU-minutes."]}}